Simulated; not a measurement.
{"formula": "GdRh3C", "space_group": "Pm-3m", "property": "magnetic ground state among collinear orders", "method": {"name": "r²SCAN", "program": "dft", "known_error": "On compounds whose moments are Gd's in our tests, it told rightly whether a magnet has a net moment or is an antiferromagnet in 74 of 88, and gave a net moment to 14 of the 68 antiferromagnets. Its competing phases and elements may have used one too. Put on one zero, their energies agreed within 0.13 meV per atom in nine of ten, but about one magnetic run in fifty ended in another state."}, "notes": ["The moments are spins alone, and a site's is that within a sphere whose radius is about 0.4 of its atom's shortest bond.", "r²SCAN can choose the wrong magnetic order in a metal."], "caution": "Some of these results are doubtful; see the notes after them.", "values": {"magnetic_order": "antiferromagnetic", "kind_of_order_is_decided_in_this_method": false, "net_moment_μB_per_formula_unit": 0.0, "site_moments_μB": {"Gd": [7.02, -7.02]}, "list_of_orders": [{"order": "the ground state's order (spins opposed in all of the Gd–Gd pairs at 4.17 Å)", "energy_meV_per_magnetic_atom": -1.9}, {"order": "spins opposed in 2/3 of the Gd–Gd pairs at 4.17 Å", "energy_meV_per_magnetic_atom": -1.2}, {"order": "spins opposed in 1/3 of the Gd–Gd pairs at 4.17 Å", "energy_meV_per_magnetic_atom": -0.1}, {"order": "parallel spins", "energy_meV_per_magnetic_atom": 0}]}, "measured": ["Measured: saturation moment per atom 1.402 μB (cubic perovskite, powder, in a saturating field, SQUID magnetometry).", "Measured: saturation moment per atom 1.368 μB (cubic perovskite, ceramic, 2 K, isothermal magnetisation)."], "structure": {"cell": {"a": 4.166}, "sites": [["Gd", "1a", 0, 0, 0], ["Rh", "3c", 0, 0.5, 0.5], ["C", "1b", 0.5, 0.5, 0.5]], "relaxed_in": "r²SCAN", "starting_structure": "a calculated one from the Materials Project"}, "ground_state": {"method": "r²SCAN", "program": "dft", "energy_above_hull_meV_per_atom": 7}, "notes_on_the_results": {"notes": ["By their coarse meshes of k-points, the list's energies can be several meV off.", "The magnetic order is undecided, since the lowest states are too close to rank with confidence. One of them has a net moment of 7.0 μB per formula unit, and the values are for another. Spins are opposed in all of the Gd–Gd pairs at 4.17 Å and in none at 5.89 Å. The spins form alternating (111) layers, 2.4 Å apart.", "This is the lowest state found from four collinear starts. The list's distances and energies, per Gd, are from rougher runs with fewer k-points, on the structure relaxed from parallel spins. With the full k-points, and relaxed only where that promised a gain, this state lies 3.0 meV per Gd below parallel spins. Relaxing this order promised next to no gain, so its structure is the one to which the parallel start relaxed."]}}